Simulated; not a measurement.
{"material": "amorphous AlN on monolayer WSe₂", "family": "amorphous insulators on monolayer channels", "design": {"channel": "WSe2", "host": "Al", "guest": null, "share": 0.4, "nitrogen": 1}, "what": "one periodic stack of amorphous AlN and monolayer WSe₂, with two interfaces", "formula": "Al85W12H8N87OSe24", "method": "A stack is periodic, with one perfect trigonal prismatic sheet of 12 formula units between the two faces of a film of the insulator. The film was melted and quenched alone by the learned potential PET-MAD, with every mass set to 25 u, and four hydrogens on each face, which extra anions balance (two H₂O in an oxide). Restraints kept it within 21 Å, the anions apart, and each hydrogen on an anion near its face. That potential, with D3's dispersion, laid the sheet on the film and set the stack's height. Then r²SCAN+rVV10 relaxed its atoms for up to about eight steps at Γ, and r²SCAN at one other k-point lined up the sheet and the film's middle by the potentials at their atoms. The insulator's edges are medians over 6 cells of the glass alone, which PET-MAD quenched and r²SCAN relaxed. They are from PBE0 with 1/ε∞ of exact exchange, in one snapshot of PET-MAD's zero-point and 300 K vibrations. The sheet is cut from the 2H crystal, as r²SCAN+rVV10 relaxes that. Its edges are the free sheet's in HSE06, each moved as spin–orbit coupling moves r²SCAN's. The code is our DFT code, but for the crystal, the spin–orbit shifts and the glass's ε∞, which are VASP's.", "check_against_measurements": {"summary": "This method failed its check, against 20 barriers for holes by photoemission on MoS₂ and WS₂ of one or more layers. A change of insulator was 1.31 eV off (root mean square), where 0.5 was allowed and predicting no change gives 1.28. The values were 1.0 eV off, and the worst, one each of TiO₂ and ZnO, 2.5 eV. Three changes of channel on silica were 0.95 eV off, against 0.57. Six conduction edges by internal photoemission were from 0.4 eV too low to 1.4 eV too high. These figures are from before hydrogen was tethered to the anions in the melt. The channel's gap, which the barrier for electrons subtracts, is unchecked, as are the density, the permittivity and the bonds.", "properties": {}}, "caveats": ["The barriers rest on the dipoles of the film's faces, which the potential and the assumed amount of hydrogen set, and the standard errors leave that out. The potential feels no long-range field, and nothing keeps a film unpolarised. So a stack's barriers are for the film's middle, between faces whose own can differ by 2 eV. An insulator that is grown on a sheet may meet it quite differently, and its screening of the sheet's gap isn't included.", "A stack has a gap if r²SCAN gives it over 0.3 eV at its one k-point. The others are averaged in, and the mean is unsound if they are the majority.", "By our own rule, a cell is partly crystallised if its cations' strongest Bragg peak is over half a perfect crystal's. Glassy ones have 0.15 to 0.4 of it, and some lie between.", "The hybrid's gaps of these glasses can miss those of real films by about 2 eV either way. Silica's is 9.9 eV against a measured 8.9 (Afanas'ev and Stesmans, 2000).", "The quick quench leaves defects in some films, such as molecules of water, or silicon with under four anions."], "this_stack": {"electron_barrier_ev": 1.495, "hole_barrier_ev": 0.38, "r2scan_gap_at_one_k_point_ev": 0.589}, "mean_of_all_stacks": {"electron_barrier_ev": 0.89, "hole_barrier_ev": 0.985, "percent_with_a_gap": 100.0}, "partly_crystallised": false, "strongest_bragg_peak_of_the_cations": 0.298, "closest_pair_across_without_hydrogen": {"atoms": "Se–N", "angstrom": 3.45}, "hydrogens_on_no_anion": 0, "oxygens_with_two_or_more_hydrogens": 0, "quench_ps": 13.8, "structure_from_learned_potential": {"lattice_angstrom": [[11.424, 0.0, 0.0], [-5.712, 9.894, 0.0], [0.0, 0.0, 27.974]], "sites_fractional": [["W", 0.1586, 0.6866, 0.0684], ["Se", 0.8251, 0.3524, 0.0089], ["Se", 0.8256, 0.3551, 0.1281], ["W", 0.3231, 0.0183, 0.0688], ["Se", 0.9935, 0.6877, 0.0083], ["Se", 0.9918, 0.6873, 0.1275], ["W", 0.1593, 0.1873, 0.0685], ["Se", 0.8272, 0.8561, 0.0078], ["Se", 0.8257, 0.8544, 0.1269], ["W", 0.3257, 0.5208, 0.0684], ["Se", 0.9928, 0.1879, 0.009], ["Se", 0.9913, 0.1866, 0.1276], ["W", 0.4923, 0.854, 0.0685], ["Se", 0.1587, 0.5199, 0.009], ["Se", 0.1591, 0.5203, 0.1282], ["W", 0.4912, 0.3546, 0.0678], ["Se", 0.1597, 0.0212, 0.0087], ["Se", 0.1577, 0.0199, 0.1282], ["W", 0.659, 0.6904, 0.0667], ["Se", 0.325, 0.3538, 0.0086], ["Se", 0.3266, 0.3547, 0.1281], ["W", 0.825, 0.0209, 0.0681], ["Se", 0.4905, 0.6875, 0.0082], ["Se", 0.4932, 0.6878, 0.1276], ["W", 0.6595, 0.1868, 0.0691], ["Se", 0.3255, 0.8535, 0.0089], ["Se", 0.3248, 0.8523, 0.1279], ["W", 0.8272, 0.5213, 0.0675], ["Se", 0.4913, 0.1852, 0.0103], ["Se", 0.4899, 0.1867, 0.127], ["W", 0.9927, 0.8542, 0.0679], ["Se", 0.659, 0.5204, 0.008], ["Se", 0.6604, 0.5259, 0.1246], ["W", 0.9922, 0.3541, 0.0687], ["Se", 0.6585, 0.021, 0.009], ["Se", 0.6588, 0.0201, 0.1284], ["N", 0.0267, 0.9062, 0.5894], ["Al", 0.6641, 0.358, 0.5008], ["Al", 0.0226, 0.8951, 0.3401], ["Al", 0.8718, 0.7561, 0.5657], ["N", 0.4497, 0.0334, 0.2365], ["N", 0.2421, 0.2819, 0.6659], ["N", 0.788, 0.5908, 0.5973], ["Al", 0.475, 0.2014, 0.2395], ["Al", 0.9395, 0.993, 0.6146], ["N", 0.2003, 0.242, 0.3406], ["Al", 0.5977, 0.4769, 0.8067], ["N", 0.2042, 0.7124, 0.31], ["Al", 0.5998, 0.509, 0.2599], ["Al", 0.3597, 0.0584, 0.4927], ["Al", 0.9911, 0.4625, 0.7075], ["N", 0.4061, 0.5564, 0.7091], ["Al", 0.1693, 0.102, 0.6897], ["Al", 0.9436, 0.0141, 0.8127], ["Al", 0.9156, 0.7011, 0.7778], ["N", 0.1824, 0.4449, 0.3083], ["Al", 0.1312, 0.7923, 0.7209], ["Al", 0.6677, 0.3875, 0.7175], ["Al", 0.7366, 0.0835, 0.8009], ["Al", 0.5645, 0.3062, 0.3251], ["N", 0.6021, 0.9928, 0.7511], ["Al", 0.1079, 0.7343, 0.5204], ["Al", 0.777, 0.8411, 0.3988], ["N", 0.9527, 0.7466, 0.7055], ["Al", 0.3876, 0.5864, 0.7782], ["N", 0.3479, 0.7192, 0.7907], ["N", 0.328, 0.9159, 0.7149], ["N", 0.5656, 0.6146, 0.7902], ["N", 0.4846, 0.8348, 0.5436], ["Al", 0.3274, 0.243, 0.6189], ["N", 0.2417, 0.384, 0.7828], ["N", 0.1732, 0.6418, 0.4821], ["Al", 0.1544, 0.9261, 0.4144], ["Al", 0.3915, 0.8836, 0.4175], ["Al", 0.1978, 0.968, 0.8032], ["N", 0.1038, 0.7789, 0.7889], ["N", 0.0594, 0.3371, 0.7016], ["Al", 0.0355, 0.4834, 0.5095], ["N", 0.0218, 0.3243, 0.5168], ["Al", 0.8345, 0.4234, 0.4183], ["N", 0.7507, 0.9443, 0.833], ["N", 0.7388, 0.9732, 0.3811], ["Al", 0.1314, 0.6183, 0.4144], ["Al", 0.2721, 0.61, 0.3332], ["N", 0.6956, 0.476, 0.3078], ["Al", 0.312, 0.7708, 0.681], ["N", 0.5461, 0.2481, 0.8994], ["Al", 0.5596, 0.1397, 0.3984], ["Al", 0.2724, 0.8719, 0.3393], ["N", 0.8038, 0.3474, 0.7249], ["Al", 0.3317, 0.4837, 0.5627], ["N", 0.5061, 0.0541, 0.6189], ["N", 0.7049, 0.2203, 0.8185], ["O", 0.4633, 0.8011, 0.4495], ["Al", 0.021, 0.6068, 0.3141], ["Al", 0.1182, 0.335, 0.3682], ["N", 0.8316, 0.389, 0.4846], ["Al", 0.1936, 0.9202, 0.602], ["Al", 0.6749, 0.1638, 0.7176], ["N", 0.9283, 0.4385, 0.2773], ["N", 0.0167, 0.4664, 0.7892], ["N", 0.9787, 0.0212, 0.683], ["N", 0.963, 0.8743, 0.407], ["N", 0.7546, 0.5396, 0.4173], ["N", 0.7726, 0.8641, 0.5734], ["Al", 0.8086, 0.0188, 0.317], ["Al", 0.6298, 0.913, 0.6951], ["N", 0.8866, 0.8468, 0.7847], ["Al", 0.8238, 0.7764, 0.2896], ["Al", 0.7958, 0.6028, 0.3538], ["Al", 0.0748, 0.2143, 0.5413], ["Al", 0.8655, 0.4745, 0.5895], ["N", 0.6975, 0.8045, 0.717], ["N", 0.4081, 0.2507, 0.289], ["N", 0.2147, 0.8052, 0.4059], ["N", 0.9484, 0.5138, 0.6489], ["N", 0.4574, 0.7107, 0.3401], ["N", 0.9972, 0.0494, 0.5071], ["N", 0.6578, 0.2224, 0.296], ["N", 0.2092, 0.0578, 0.4602], ["Al", 0.8369, 0.2421, 0.5154], ["Al", 0.1199, 0.6019, 0.6156], ["N", 0.1358, 0.2659, 0.2442], ["Al", 0.5223, 0.5962, 0.3528], ["N", 0.763, 0.0962, 0.675], ["Al", 0.0638, 0.0931, 0.4445], ["N", 0.4645, 0.5272, 0.2873], ["N", 0.9424, 0.7215, 0.314], ["Al", 0.5648, 0.9571, 0.489], ["N", 0.51, 0.3318, 0.6019], ["Al", 0.8841, 0.8618, 0.7165], ["N", 0.1289, 0.0795, 0.8369], ["N", 0.6173, 0.3773, 0.2208], ["Al", 0.4199, 0.9035, 0.774], ["N", 0.2669, 0.0687, 0.6425], ["Al", 0.087, 0.9523, 0.5192], ["N", 0.2056, 0.9885, 0.3493], ["Al", 0.3259, 0.5037, 0.4376], ["N", 0.2416, 0.7881, 0.6214], ["Al", 0.827, 0.3879, 0.7922], ["N", 0.3846, 0.5591, 0.5001], ["N", 0.0265, 0.5809, 0.5593], ["N", 0.7652, 0.2775, 0.5774], ["N", 0.7264, 0.7749, 0.4649], ["N", 0.4795, 0.0343, 0.454], ["Al", 0.4119, 0.0621, 0.6703], ["Al", 0.928, 0.1442, 0.7081], ["Al", 0.8576, 0.6119, 0.6623], ["N", 0.9251, 0.2046, 0.3111], ["Al", 0.5358, 0.187, 0.8395], ["Al", 0.2536, 0.3893, 0.7154], ["N", 0.2721, 0.2949, 0.5584], ["Al", 0.8255, 0.1307, 0.4196], ["Al", 0.0578, 0.1477, 0.2968], ["N", 0.4841, 0.7989, 0.6487], ["Al", 0.5695, 0.8868, 0.3515], ["Al", 0.5703, 0.2062, 0.5854], ["N", 0.6659, 0.5275, 0.6854], ["N", 0.1549, 0.64, 0.7119], ["Al", 0.7034, 0.7985, 0.7885], ["N", 0.961, 0.7614, 0.5055], ["N", 0.2369, 0.9213, 0.5355], ["N", 0.71, 0.7149, 0.3475], ["Al", 0.4457, 0.3267, 0.5375], ["N", 0.6378, 0.9265, 0.2867], ["Al", 0.5894, 0.6163, 0.7189], ["Al", 0.5552, 0.7288, 0.2791], ["Al", 0.8287, 0.2897, 0.3305], ["N", 0.4695, 0.9759, 0.3564], ["N", 0.5331, 0.2056, 0.7103], ["Al", 0.1623, 0.6436, 0.7825], ["Al", 0.5616, 0.0376, 0.2824], ["N", 0.4918, 0.2585, 0.386], ["Al", 0.0382, 0.3589, 0.2705], ["N", 0.4605, 0.3002, 0.8041], ["N", 0.9351, 0.9634, 0.3016], ["N", 0.2265, 0.5082, 0.613], ["Al", 0.7556, 0.3918, 0.2628], ["Al", 0.5865, 0.7768, 0.585], ["Al", 0.609, 0.5098, 0.6192], ["N", 0.5067, 0.2057, 0.5229], ["N", 0.7693, 0.5203, 0.7892], ["Al", 0.1192, 0.3264, 0.6379], ["Al", 0.8196, 0.1816, 0.6173], ["N", 0.7526, 0.2404, 0.3942], ["Al", 0.8089, 0.9391, 0.5087], ["Al", 0.0567, 0.3332, 0.7782], ["Al", 0.8561, 0.715, 0.4525], ["N", 0.5032, 0.5887, 0.5985], ["N", 0.2131, 0.5166, 0.3983], ["Al", 0.4229, 0.8829, 0.5984], ["N", 0.9802, 0.1774, 0.6024], ["N", 0.6906, 0.7009, 0.2435], ["Al", 0.5621, 0.4196, 0.4226], ["N", 0.2303, 0.1036, 0.7514], ["Al", 0.3555, 0.7046, 0.4993], ["N", 0.3894, 0.0295, 0.8093], ["N", 0.7506, 0.0638, 0.4874], ["N", 0.57, 0.4497, 0.4924], ["N", 0.9252, 0.1469, 0.7766], ["N", 0.0105, 0.2003, 0.4141], ["Al", 0.3116, 0.1728, 0.3453], ["Al", 0.292, 0.3707, 0.2884], ["Al", 0.4124, 0.1536, 0.7595], ["Al", 0.2674, 0.2394, 0.8], ["Al", 0.3978, 0.6039, 0.6472], ["N", 0.9715, 0.5256, 0.3773], ["Al", 0.5645, 0.6081, 0.4744], ["N", 0.4806, 0.5207, 0.4128], ["H", 0.1333, 0.2287, 0.211], ["H", 0.7169, 0.7364, 0.2096], ["H", 0.3841, 0.9546, 0.2163], ["H", 0.6363, 0.3928, 0.1854], ["H", 0.7107, 0.9145, 0.8663], ["H", 0.4678, 0.2411, 0.9184], ["H", 0.619, 0.2563, 0.9218], ["H", 0.1333, 0.0827, 0.8734]]}, "structure_after_r2scan": {"lattice_angstrom": [[11.424, 0.0, 0.0], [-5.712, 9.894, 0.0], [0.0, 0.0, 27.974]], "sites_fractional": [["W", 0.118, 0.7019, 0.0574], ["Se", 0.7851, 0.3689, 0.9977], ["Se", 0.7859, 0.3692, 0.1165], ["W", 0.2834, 0.0348, 0.0576], ["Se", 0.9516, 0.7024, 0.9976], ["Se", 0.9508, 0.7017, 0.117], ["W", 0.1177, 0.2027, 0.0574], ["Se", 0.7849, 0.8703, 0.9972], ["Se", 0.7844, 0.87, 0.1169], ["W", 0.285, 0.537, 0.0573], ["Se", 0.9515, 0.2029, 0.9973], ["Se", 0.9511, 0.2028, 0.1171], ["W", 0.4518, 0.87, 0.0574], ["Se", 0.1185, 0.5359, 0.9973], ["Se", 0.1184, 0.5355, 0.1173], ["W", 0.451, 0.3694, 0.0571], ["Se", 0.1174, 0.0355, 0.9978], ["Se", 0.1163, 0.0353, 0.1172], ["W", 0.6184, 0.7036, 0.0569], ["Se", 0.2844, 0.3695, 0.9975], ["Se", 0.2851, 0.3702, 0.1169], ["W", 0.7849, 0.0366, 0.0571], ["Se", 0.4516, 0.7034, 0.9974], ["Se", 0.4522, 0.7036, 0.117], ["W", 0.6178, 0.2016, 0.0574], ["Se", 0.2846, 0.8692, 0.9977], ["Se", 0.2846, 0.8684, 0.1172], ["W", 0.7846, 0.536, 0.057], ["Se", 0.4499, 0.2009, 0.9982], ["Se", 0.4505, 0.2021, 0.1168], ["W", 0.9504, 0.8685, 0.0573], ["Se", 0.618, 0.5362, 0.9971], ["Se", 0.6178, 0.5375, 0.1163], ["W", 0.9525, 0.3697, 0.0571], ["Se", 0.6181, 0.036, 0.9974], ["Se", 0.6188, 0.0361, 0.1173], ["N", 0.035, 0.9017, 0.5918], ["Al", 0.6734, 0.3541, 0.5025], ["Al", 0.029, 0.8897, 0.3412], ["Al", 0.8805, 0.7502, 0.5687], ["N", 0.4594, 0.0305, 0.234], ["N", 0.2505, 0.2758, 0.6692], ["N", 0.7966, 0.5859, 0.6014], ["Al", 0.4934, 0.2003, 0.2436], ["Al", 0.9472, 0.9876, 0.6177], ["N", 0.2069, 0.2384, 0.3422], ["Al", 0.6063, 0.4654, 0.8164], ["N", 0.2119, 0.7101, 0.3118], ["Al", 0.6045, 0.5057, 0.2604], ["Al", 0.3675, 0.0554, 0.4946], ["Al", 0.9993, 0.4568, 0.7113], ["N", 0.4165, 0.5502, 0.7134], ["Al", 0.1757, 0.0941, 0.6921], ["Al", 0.9521, 0.0093, 0.8161], ["Al", 0.9226, 0.6928, 0.7818], ["N", 0.1865, 0.4405, 0.3108], ["Al", 0.139, 0.7874, 0.7255], ["Al", 0.673, 0.383, 0.7272], ["Al", 0.7443, 0.0795, 0.8046], ["Al", 0.5704, 0.3043, 0.3266], ["N", 0.6118, 0.9912, 0.7543], ["Al", 0.1152, 0.7299, 0.5227], ["Al", 0.7841, 0.8371, 0.4001], ["N", 0.96, 0.7384, 0.7099], ["Al", 0.3975, 0.58, 0.7827], ["N", 0.3581, 0.7144, 0.7949], ["N", 0.3364, 0.9126, 0.7183], ["N", 0.5751, 0.6059, 0.7963], ["N", 0.4947, 0.8303, 0.5467], ["Al", 0.3365, 0.2385, 0.6218], ["N", 0.2501, 0.3772, 0.7858], ["N", 0.1825, 0.6386, 0.4849], ["Al", 0.1609, 0.9234, 0.416], ["Al", 0.4011, 0.8817, 0.4198], ["Al", 0.2045, 0.9612, 0.807], ["N", 0.1121, 0.7724, 0.7933], ["N", 0.068, 0.3308, 0.7053], ["Al", 0.0439, 0.4797, 0.5119], ["N", 0.032, 0.3214, 0.5192], ["Al", 0.8446, 0.4211, 0.4189], ["N", 0.76, 0.9404, 0.8369], ["N", 0.746, 0.9696, 0.3819], ["Al", 0.1426, 0.6167, 0.4172], ["Al", 0.2788, 0.6067, 0.3353], ["N", 0.7007, 0.4725, 0.3085], ["Al", 0.3185, 0.7671, 0.684], ["N", 0.5756, 0.3321, 0.8829], ["Al", 0.5663, 0.1364, 0.3995], ["Al", 0.2784, 0.8672, 0.3423], ["N", 0.8109, 0.3404, 0.7294], ["Al", 0.3416, 0.4801, 0.5661], ["N", 0.5159, 0.0487, 0.6207], ["N", 0.7146, 0.2166, 0.8252], ["O", 0.4704, 0.7985, 0.4526], ["Al", 0.0284, 0.6024, 0.3176], ["Al", 0.13, 0.3352, 0.371], ["N", 0.8403, 0.3842, 0.4854], ["Al", 0.2017, 0.915, 0.6039], ["Al", 0.6825, 0.159, 0.7184], ["N", 0.9322, 0.4321, 0.2802], ["N", 0.027, 0.4605, 0.7928], ["N", 0.9849, 0.0135, 0.6861], ["N", 0.9688, 0.8675, 0.4082], ["N", 0.7614, 0.5355, 0.4181], ["N", 0.781, 0.8593, 0.5756], ["Al", 0.8137, 0.0112, 0.3171], ["Al", 0.638, 0.9058, 0.6996], ["N", 0.8954, 0.8404, 0.789], ["Al", 0.8302, 0.772, 0.2907], ["Al", 0.8, 0.5996, 0.3547], ["Al", 0.0837, 0.2112, 0.5444], ["Al", 0.8743, 0.47, 0.593], ["N", 0.7049, 0.7967, 0.7224], ["N", 0.4147, 0.2461, 0.2901], ["N", 0.2246, 0.8046, 0.4085], ["N", 0.9578, 0.5064, 0.6521], ["N", 0.4642, 0.7074, 0.3417], ["N", 0.0058, 0.0466, 0.5094], ["N", 0.6573, 0.2172, 0.2937], ["N", 0.2167, 0.0557, 0.4619], ["Al", 0.8464, 0.2384, 0.5171], ["Al", 0.1287, 0.5964, 0.618], ["N", 0.1417, 0.2638, 0.2458], ["Al", 0.5279, 0.5929, 0.355], ["N", 0.7712, 0.0895, 0.6774], ["Al", 0.0739, 0.0946, 0.4471], ["N", 0.4707, 0.5241, 0.2889], ["N", 0.9475, 0.7161, 0.3151], ["Al", 0.573, 0.9538, 0.4915], ["N", 0.5186, 0.3266, 0.6044], ["Al", 0.892, 0.8548, 0.7208], ["N", 0.1391, 0.0759, 0.8398], ["N", 0.6261, 0.3785, 0.2198], ["Al", 0.4295, 0.8991, 0.7779], ["N", 0.2752, 0.0634, 0.6447], ["Al", 0.0948, 0.9484, 0.521], ["N", 0.2115, 0.9838, 0.3508], ["Al", 0.3348, 0.5019, 0.4407], ["N", 0.2507, 0.7831, 0.6235], ["Al", 0.8378, 0.3812, 0.7967], ["N", 0.3939, 0.5559, 0.5032], ["N", 0.0343, 0.5767, 0.5619], ["N", 0.7748, 0.2734, 0.5796], ["N", 0.7349, 0.7716, 0.4664], ["N", 0.4898, 0.0329, 0.4559], ["Al", 0.4212, 0.0573, 0.6719], ["Al", 0.935, 0.1377, 0.7113], ["Al", 0.8638, 0.6011, 0.6671], ["N", 0.9253, 0.1947, 0.3097], ["Al", 0.5443, 0.1926, 0.8378], ["Al", 0.2637, 0.3838, 0.7187], ["N", 0.2815, 0.2906, 0.5612], ["Al", 0.8338, 0.1286, 0.4198], ["Al", 0.063, 0.1438, 0.2987], ["N", 0.491, 0.7934, 0.6532], ["Al", 0.5752, 0.8834, 0.353], ["Al", 0.5793, 0.2018, 0.5876], ["N", 0.674, 0.5191, 0.6899], ["N", 0.1636, 0.6361, 0.7159], ["Al", 0.7118, 0.7908, 0.7936], ["N", 0.9681, 0.7565, 0.5077], ["N", 0.2437, 0.9173, 0.537], ["N", 0.7156, 0.7113, 0.3484], ["Al", 0.4556, 0.3233, 0.5402], ["N", 0.6424, 0.9207, 0.2878], ["Al", 0.5985, 0.6067, 0.7248], ["Al", 0.5626, 0.7246, 0.2818], ["Al", 0.8267, 0.2758, 0.3284], ["N", 0.4764, 0.9731, 0.3581], ["N", 0.5415, 0.1995, 0.7117], ["Al", 0.1724, 0.6381, 0.786], ["Al", 0.5649, 0.0294, 0.2821], ["N", 0.4988, 0.2555, 0.3873], ["Al", 0.0435, 0.3536, 0.2726], ["N", 0.4692, 0.2943, 0.7988], ["N", 0.9419, 0.9584, 0.3026], ["N", 0.2362, 0.5036, 0.6168], ["Al", 0.7633, 0.3935, 0.2636], ["Al", 0.5954, 0.7707, 0.5877], ["Al", 0.6171, 0.5029, 0.6239], ["N", 0.516, 0.2021, 0.525], ["N", 0.7753, 0.5102, 0.793], ["Al", 0.1283, 0.3218, 0.6415], ["Al", 0.8282, 0.1777, 0.6202], ["N", 0.7597, 0.2375, 0.3931], ["Al", 0.8175, 0.9347, 0.5106], ["Al", 0.0655, 0.3269, 0.7804], ["Al", 0.8647, 0.7112, 0.4539], ["N", 0.5122, 0.5837, 0.6022], ["N", 0.2244, 0.5153, 0.4006], ["Al", 0.4326, 0.8766, 0.6018], ["N", 0.989, 0.1732, 0.6056], ["N", 0.6964, 0.6979, 0.2446], ["Al", 0.5702, 0.4164, 0.4242], ["N", 0.2324, 0.0905, 0.7539], ["Al", 0.3642, 0.7012, 0.5024], ["N", 0.3982, 0.0261, 0.8133], ["N", 0.7594, 0.0606, 0.489], ["N", 0.5793, 0.446, 0.4946], ["N", 0.9323, 0.141, 0.7797], ["N", 0.0189, 0.1985, 0.4156], ["Al", 0.3171, 0.1683, 0.3461], ["Al", 0.2976, 0.3678, 0.2903], ["Al", 0.4147, 0.1391, 0.7592], ["Al", 0.2761, 0.2318, 0.8006], ["Al", 0.4085, 0.5998, 0.6517], ["N", 0.9855, 0.5284, 0.3809], ["Al", 0.5737, 0.6046, 0.4769], ["N", 0.4885, 0.5177, 0.4154], ["H", 0.1408, 0.2246, 0.2132], ["H", 0.7253, 0.7369, 0.2113], ["H", 0.3754, 0.9497, 0.221], ["H", 0.6404, 0.3927, 0.1842], ["H", 0.7179, 0.9117, 0.8699], ["H", 0.4948, 0.3255, 0.901], ["H", 0.6469, 0.3473, 0.909], ["H", 0.1448, 0.0829, 0.8763]]}, "definitions": "The barrier for holes is the channel's valence edge less the insulator's, and that for electrons is the insulator's conduction edge less the channel's. By our own rule, the glass's valence edge passes over one filled level for every 20 anions, which in oxides usually puts it 0.2 to 0.7 eV under the highest, and with nitrogen can put it further. Its conduction edge passes over up to as many empty levels that are spread over fewer than ten atoms.", "run_times": ["r²SCAN and HSE06 on the channel in our DFT code, 2 runs (3 to 12 atoms): 24 to 45 s each on 16 vCPUs (AMD EPYC, Intel Xeon).", "melt, quench and vibrations of the glass with PET-MAD, 6 runs (142 atoms): 3,089 to 3,964 s each on 4 vCPUs (AMD EPYC).", "r²SCAN relaxation of the glass in our DFT code, 6 runs (142 atoms): 77 to 174 s each on 16 vCPUs (AMD EPYC, Intel Xeon).", "levels of the glass in our DFT code, once with HSE06 and twice with dielectric-dependent PBE0, 6 runs (142 atoms): 147 to 551 s each on 16 vCPUs (AMD EPYC, Intel Xeon).", "melt and quench of the film with PET-MAD, 16 runs (181 atoms): 1,094 to 1,761 s each on 4 vCPUs (Intel Xeon).", "relaxation of the sheet on the film with PET-MAD and D3, 16 runs (217 atoms): 174 to 1,073 s each on 4 vCPUs (AMD EPYC, Intel Xeon).", "r²SCAN+rVV10 relaxation of the stack in our DFT code, 16 runs (217 atoms): 68 to 181 s each on 16 vCPUs (AMD EPYC, Intel Xeon)."]}